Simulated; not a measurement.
{"material": "amorphous Hf₇₇Ge₉Ta₉Si₅ oxide", "family": "optical oxide films and glasses", "design": {"base": "Hf", "second": "Ta", "second_percent": 9, "third": "Si", "third_percent": 5, "fourth": "Ge", "fourth_percent": 9}, "nominal_atomic_percent": {"Ge": 2.96, "Hf": 25.29, "O": 67.16, "Si": 1.64, "Ta": 2.96}, "method": "One cell of this glass, which learned potentials quenched from the melt and DFT then relaxed. One cell's values scatter about the glass's. Springs kept the hot anions from pairing. So fast a quench leaves more disorder than a real glass has, and the composition may really crystallise or unmix. VASP then calculated the cells in r²SCAN+rVV10 at one k-point, without spin. A cell counts as relaxed if no force is over 0.15 eV/Å. A learned potential proposes how the ions follow a strain or a field, and directions in which it slides are pinned. That can leave one cell's modulus a fifth too high. The moduli are Voigt's averages, an upper bound. Neighbours are counted within 1.32 times the cation's usual distance to its three nearest anions, and their means are over the cations. The mean bond length averages each kind of bond's median. The formation energy is from the elements' crystals and molecules, whose runs had their own cutoff and k-meshes, with no correction. The electrons' responses are plain r²SCAN's. The spectrum is of independent electrons on a finer mesh, with the empty bands raised by HSE06's shift. Tauc's line is fitted where α is 30,000 to 200,000 per cm, and no gap is given where it ends well below the cells' lowest transitions. The index is at 633 nm, from ε∞ in a finite field, with that spectrum's dispersion.", "check_against_measurements": {"summary": "Against measurements on dense films and bulk glasses of oxides and oxynitrides, this method's mean error, and its root-mean-square error in a change, were: density 1% low and 5% (45 cases); Young's modulus 18% low and 21% (29 cases); index 1% high and 3% (34 cases); dielectric constant κ 3% low and 37% (76 cases); Tauc gap 13% low and 23% (31 cases, and 1 with no value). Over amorphous materials of all sorts, they were 1% high and 2% for 50 bond lengths, and 1% high and 13% for 53 coordination numbers. No formation energy or thermal conductivity was compared.", "properties": {"density": {"bar": "met", "least_change_taken_as_resolved": "12%"}, "Young's modulus": {"bar": "missed, with an error in a change of 21% (23% among films), against a bar of 11% and 64% for predicting no change", "least_change_taken_as_resolved": "26%"}, "refractive index": {"bar": "missed, with an error in a change of 4.1% among films, against a bar of 3.5% and 19% for predicting no change", "least_change_taken_as_resolved": "7%"}, "dielectric constant κ": {"bar": "missed, with an error in a change of 37% (45% among films), against a bar of 15% and 90% for predicting no change", "least_change_taken_as_resolved": "57%"}, "Tauc gap": {"bar": "missed, with an error in a change of 23%, against a bar of 9% and 39% for predicting no change", "least_change_taken_as_resolved": "26%"}, "mean bond length": {"bar": "missed, with an error in a change of 2.7% among films, against a bar of 2% and 22% for predicting no change", "least_change_taken_as_resolved": "4%"}, "mean coordination number": {"bar": "missed, with an error in a change of 13% (15% among films), against a bar of 10% and 69% for predicting no change", "least_change_taken_as_resolved": "17%"}}}, "atoms_in_the_cell": {"Ge": 3, "Hf": 25, "O": 65, "Si": 2, "Ta": 2}, "density_g_per_cm3": 8.513, "youngs_modulus_gpa": 131.285, "mean_coordination": 5.969, "mean_bond_length_angstrom": 2.052, "formation_energy_ev_per_atom": -3.448, "bulk_modulus_gpa": 131.906, "shear_modulus_gpa": 49.203, "failures": [], "structure_from_the_learned_potential": {"cubic_cell_side_angstrom": 10.634, "positions_angstrom": {"Ge": [[2.666, 7.792, 4.34], [4.332, 4.131, 6.483], [1.515, 7.011, 0.213]], "Hf": [[9.259, 5.113, 3.575], [0.238, 10.403, 3.734], [0.745, 9.746, 9.723], [5.538, 9.779, 3.887], [2.377, 4.299, 3.989], [2.668, 2.314, 8.828], [8.987, 6.425, 6.977], [5.557, 1.251, 0.352], [8.138, 1.305, 3.55], [5.364, 0.657, 7.511], [8.173, 3.257, 0.826], [8.313, 8.377, 3.919], [0.125, 3.281, 6.051], [0.548, 9.329, 6.696], [4.122, 5.889, 9.298], [5.524, 7.053, 1.693], [7.524, 2.895, 6.405], [1.685, 6.332, 7.242], [7.953, 10.017, 0.896], [6.398, 8.282, 9.211], [5.413, 7.416, 6.329], [5.688, 3.75, 3.173], [2.908, 9.918, 1.848], [9.022, 1.294, 8.928], [0.614, 2.116, 0.929]], "O": [[2.015, 6.299, 9.315], [7.792, 3.958, 2.771], [10.542, 7.66, 10.596], [6.207, 10.003, 10.29], [0.035, 5.132, 6.952], [3.935, 5.343, 0.56], [7.464, 10.269, 4.484], [1.153, 0.442, 2.025], [4.908, 7.579, 10.351], [6.77, 2.419, 4.52], [5.692, 5.679, 3.065], [1.252, 2.758, 7.635], [2.29, 3.372, 10.559], [6.08, 5.959, 8.851], [1.636, 10.554, 5.387], [6.959, 8.489, 2.231], [3.341, 1.24, 7.096], [5.573, 2.883, 6.958], [7.316, 1.114, 7.677], [6.585, 0.46, 2.23], [4.385, 8.635, 2.427], [3.645, 0.299, 3.56], [1.538, 0.927, 9.975], [6.046, 2.971, 1.334], [9.859, 1.266, 4.599], [2.939, 6.226, 3.708], [4.658, 1.551, 9.215], [3.748, 6.882, 7.517], [1.828, 9.163, 8.191], [1.605, 7.649, 5.743], [3.817, 0.736, 0.993], [7.314, 3.667, 9.639], [9.176, 7.007, 2.493], [2.171, 8.67, 0.356], [4.08, 8.528, 5.09], [8.709, 5.954, 9.214], [9.34, 2.461, 7.276], [0.419, 4.697, 4.284], [10.486, 7.586, 7.539], [1.721, 8.842, 3.282], [1.419, 3.496, 2.149], [7.101, 6.11, 0.754], [3.756, 4.136, 8.262], [5.403, 9.249, 7.713], [7.721, 4.746, 7.282], [9.961, 9.057, 4.996], [1.72, 2.452, 4.855], [6.436, 8.057, 4.704], [9.884, 2.681, 10.155], [8.735, 6.551, 4.967], [4.117, 3.173, 4.838], [3.702, 3.854, 2.44], [1.634, 5.747, 1.363], [9.38, 1.996, 1.974], [5.353, 5.45, 5.916], [7.304, 7.58, 7.342], [8.891, 3.818, 5.157], [7.664, 1.333, 10.585], [5.052, 0.423, 5.5], [9.507, 4.876, 1.098], [2.6, 4.823, 6.071], [9.671, 10.527, 10.507], [9.191, 9.928, 2.622], [10.185, 10.455, 8.043], [8.095, 8.322, 10.365]], "Si": [[2.675, 4.374, 1.191], [7.402, 5.027, 8.86]], "Ta": [[8.899, 6.598, 0.581], [3.141, 1.174, 5.189]]}}, "structure_relaxed_by_dft": {"cubic_cell_side_angstrom": 10.619, "positions_angstrom": {"Ge": [[2.661, 7.781, 4.329], [4.323, 4.127, 6.474], [1.522, 7.008, 0.225]], "Hf": [[9.248, 5.098, 3.563], [0.243, 10.402, 3.728], [0.743, 9.725, 9.699], [5.548, 9.77, 3.875], [2.371, 4.288, 3.981], [2.669, 2.308, 8.815], [8.984, 6.403, 6.952], [5.55, 1.251, 0.343], [8.13, 1.336, 3.541], [5.35, 0.63, 7.504], [8.153, 3.253, 0.813], [8.307, 8.368, 3.916], [0.117, 3.255, 6.029], [0.55, 9.315, 6.68], [4.111, 5.894, 9.286], [5.507, 7.04, 1.693], [7.503, 2.89, 6.404], [1.671, 6.317, 7.235], [7.951, 10.012, 0.906], [6.406, 8.265, 9.206], [5.405, 7.42, 6.327], [5.678, 3.733, 3.167], [2.911, 9.918, 1.849], [9.004, 1.289, 8.907], [0.611, 2.106, 0.911]], "O": [[2.005, 6.29, 9.307], [7.78, 3.911, 2.772], [10.528, 7.659, 10.582], [6.21, 9.994, 10.266], [0.025, 5.113, 6.934], [3.919, 5.345, 0.57], [7.468, 10.268, 4.47], [1.157, 0.453, 2.025], [4.899, 7.571, 10.344], [6.736, 2.409, 4.528], [5.7, 5.663, 3.064], [1.253, 2.729, 7.601], [2.276, 3.372, 10.535], [6.073, 5.967, 8.844], [1.641, 10.538, 5.383], [6.94, 8.493, 2.238], [3.34, 1.233, 7.087], [5.559, 2.875, 6.964], [7.294, 1.1, 7.676], [6.577, 0.474, 2.224], [4.381, 8.625, 2.425], [3.657, 0.3, 3.548], [1.537, 0.925, 9.953], [6.03, 2.977, 1.316], [9.847, 1.287, 4.605], [2.942, 6.216, 3.686], [4.641, 1.538, 9.199], [3.732, 6.864, 7.506], [1.841, 9.149, 8.171], [1.597, 7.632, 5.733], [3.804, 0.768, 0.998], [7.293, 3.654, 9.611], [9.159, 7.006, 2.482], [2.176, 8.67, 0.361], [4.078, 8.514, 5.085], [8.704, 5.933, 9.207], [9.315, 2.461, 7.268], [0.415, 4.684, 4.28], [10.475, 7.569, 7.533], [1.715, 8.845, 3.276], [1.409, 3.484, 2.149], [7.086, 6.104, 0.753], [3.741, 4.135, 8.261], [5.389, 9.21, 7.704], [7.701, 4.744, 7.26], [9.954, 9.046, 4.986], [1.712, 2.442, 4.839], [6.441, 8.059, 4.712], [9.862, 2.679, 10.129], [8.733, 6.543, 4.949], [4.108, 3.157, 4.825], [3.697, 3.841, 2.436], [1.621, 5.738, 1.373], [9.368, 1.986, 1.957], [5.352, 5.447, 5.913], [7.312, 7.568, 7.342], [8.858, 3.817, 5.14], [7.658, 1.332, 10.571], [5.05, 0.406, 5.5], [9.496, 4.857, 1.117], [2.59, 4.813, 6.055], [9.667, 10.521, 10.498], [9.184, 9.935, 2.621], [10.158, 10.426, 8.033], [8.091, 8.308, 10.37]], "Si": [[2.659, 4.362, 1.193], [7.387, 5.021, 8.837]], "Ta": [[8.895, 6.584, 0.573], [3.149, 1.176, 5.18]]}}, "run_times": ["melt and quench on the learned potential PET-MAD-S 1.6 (with VASP's single points, to correct its pressure), 6 runs (97 to 101 atoms): 4,997 to 13,358 s each on 4 vCPUs (AMD EPYC, Intel Xeon).", "r²SCAN+rVV10 relaxation in VASP, 6 runs (97 to 101 atoms): 838 to 4,391 s each on 16 vCPUs (AMD EPYC, Intel Xeon).", "r²SCAN response to a field in VASP, 4 runs (97 to 101 atoms): 1,027 to 2,447 s each on 16 vCPUs (AMD EPYC, Intel Xeon).", "r²SCAN+rVV10 force constants in VASP, 4 runs (97 to 101 atoms): 886 to 1,942 s each on 16 vCPUs (AMD EPYC, Intel Xeon).", "r²SCAN+rVV10 elastic constants in VASP, 6 runs (97 to 101 atoms): 1,751 to 4,437 s each on 16 vCPUs (AMD EPYC).", "HSE06 levels in VASP, 4 runs (97 to 101 atoms): 177 to 385 s each on 16 vCPUs (AMD EPYC, Intel Xeon).", "r²SCAN optical spectrum in VASP, 4 runs (97 to 101 atoms): 836 to 1,036 s each on 16 vCPUs (AMD EPYC, Intel Xeon)."]}